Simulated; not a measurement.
{"formula": "AgZnInTe3", "space_group": "Cm", "property": "phonon spectrum", "method": {"name": "harmonic phonons by finite displacements in r²SCAN+rVV10", "program": "The DFT code for the forces and phonopy 4.13 for the dynamical matrices, with our own scripts for the force constants, their interpolation and the sums", "known_error": "In our tests of r²SCAN on insulators without moments, the highest optical frequency at Γ, without any longitudinal shift, was typically 1.3% from the measured one (91 crystals) and the entropy at 298 K 1.2% (62), with nine in ten within about 6 and 4%, but one soft polar mode was 30% too low. Those tests had phonopy's usual interpolation, and not this one, which hasn't been tested against measurement. It's least sure for the softest sound waves, which it can make too stiff or too soft, and so for the displacements, above all in layers, chains or molecules."}, "notes": ["The force constants are from frozen waves at 6 distinct wavevectors, on a superlattice that is at least 8 Å across.", "The LO–TO splitting is from Born charges and ε∞ found by perturbation theory with r²SCAN.", "The optical frequencies at Γ are without the shift of the longitudinal modes.", "On a superlattice under 10 Å across the displacements may be off by 5% or more, since it has few of the long waves on which they rest.", "The sums over the modes are given whether or not the crystal survives to each temperature, and leave out anharmonicity and thermal expansion.", "An instability between the calculated wavevectors could be missed, as could a weak one to a uniform strain.", "The Debye temperature is that of a Debye spectrum with the same mean frequency, and can lie far from the usual one, which rests on the sound waves.", "Wavevectors q are in the reciprocal axes of the conventional cell.", "The values leave out spin–orbit coupling.", "The remaining notes are on the crystal's structure and ground state.", "r²SCAN+rVV10 puts Cu's and Ag's filled d levels too high, so such a compound's gap is typically 0.6 to 1.1 eV too narrow, and can close.", "With spin–orbit coupling a gap in r²SCAN+rVV10 is usually too narrow, so it needn't be nearer the real one than the gap without."], "values": {"has_imaginary_modes": false, "highest_frequency_cm-1": 200, "optical_frequencies_at_gamma_cm-1": [29, 47, 54, 61, 109, 114, 125, 135, 137, 152, 162, 167, 172, 179, 189], "highest_longitudinal_frequency_at_gamma_cm-1": 200, "frequencies_at_zone_boundary_cm-1": {"q = (1, 0, 0)": [23, 27, 34, 41, 42, 47, 72, 80, 121, 128, 137, 137, 152, 167, 167, 177, 185, 195], "q = (1, 0, 1/2)": [24, 30, 35, 39, 42, 43, 84, 87, 111, 131, 138, 139, 152, 167, 168, 177, 184, 192], "q = (0, 0, 1/2)": [24, 30, 35, 39, 43, 44, 78, 91, 111, 133, 136, 138, 152, 167, 169, 177, 184, 191], "q = (1/2, 1/2, 1/2)": [29, 30, 42, 50, 56, 59, 107, 110, 118, 128, 135, 146, 157, 162, 166, 170, 179, 186], "q = (1/2, 1/2, 0)": [32, 36, 44, 47, 52, 57, 98, 105, 122, 133, 135, 146, 157, 165, 167, 170, 181, 185]}, "dispersion_cm-1": {"(ζ, 0, 0)": {"ζ = 0": [0, 0, 0, 29, 47, 54, 61, 109, 115, 125, 135, 137, 152, 167, 168, 173, 180, 199], "ζ = 1/4*": [9, 13, 21, 29, 46, 52, 59, 106, 117, 125, 136, 137, 152, 167, 168, 174, 181, 199], "ζ = 1/2*": [16, 25, 28, 40, 44, 47, 56, 100, 119, 126, 137, 137, 152, 167, 168, 175, 182, 197], "ζ = 3/4*": [21, 27, 33, 42, 42, 50, 60, 90, 121, 127, 137, 137, 152, 167, 167, 176, 184, 196], "ζ = 1": [23, 27, 34, 41, 42, 47, 72, 80, 121, 128, 137, 137, 152, 167, 167, 177, 185, 195]}, "(0, ζ, 0)": {"ζ = 0": [0, 0, 0, 30, 47, 54, 61, 109, 114, 125, 135, 140, 157, 162, 172, 179, 182, 189], "ζ = 1/4*": [24, 32, 36, 48, 55, 60, 66, 116, 117, 123, 132, 144, 159, 161, 169, 178, 180, 186], "ζ = 1/2*": [33, 36, 43, 46, 51, 58, 96, 114, 116, 133, 135, 146, 157, 165, 166, 171, 181, 185], "ζ = 3/4*": [29, 31, 38, 41, 48, 62, 88, 94, 116, 130, 132, 143, 157, 164, 170, 172, 184, 190], "ζ = 1": [23, 27, 34, 41, 42, 47, 72, 80, 121, 128, 137, 137, 152, 167, 167, 177, 185, 195]}, "(0, 0, ζ)": {"ζ = 0": [0, 0, 0, 29, 47, 54, 61, 110, 114, 126, 135, 137, 152, 164, 167, 176, 187, 191], "ζ = 1/8*": [11, 13, 24, 29, 46, 53, 58, 109, 113, 127, 137, 137, 152, 165, 167, 176, 187, 190], "ζ = 1/4*": [20, 25, 29, 44, 45, 48, 53, 107, 111, 128, 137, 138, 152, 167, 168, 176, 188, 189], "ζ = 3/8*": [24, 32, 32, 41, 41, 47, 66, 99, 111, 131, 138, 138, 152, 167, 169, 176, 185, 191], "ζ = 1/2": [24, 30, 35, 39, 43, 44, 78, 91, 111, 133, 136, 138, 152, 167, 169, 177, 184, 191]}}, "density_of_states": {"bin_width_cm-1": 10, "percent_of_modes": [0, 1, 5, 11, 9, 6, 3, 1, 1, 2, 5, 5, 4, 9, 4, 6, 11, 6, 9, 2]}, "mean_frequency_cm-1": 110, "mean_frequency_by_element_cm-1": {"Ag": 81, "Zn": 134, "In": 116, "Te": 111}, "debye_temperature_of_the_mean_frequency_K": 212, "widest_gap_cm-1": 0, "zero_point_energy_meV_per_atom": 20.5, "vibrational_free_energy_meV_per_atom": {"50 K": 19, "100 K": 11, "200 K": -19, "298 K": -61, "600 K": -233, "1000 K": -522}, "vibrational_entropy_J_per_K_mol_atoms": {"50 K": 9.5, "100 K": 20.8, "200 K": 36.0, "298 K": 45.5, "600 K": 62.6, "1000 K": 75.3}, "isochoric_heat_capacity_J_per_K_mol_atoms": {"50 K": 12.3, "100 K": 19.7, "200 K": 23.4, "298 K": 24.2, "600 K": 24.8, "1000 K": 24.9}, "isochoric_specific_heat_at_298_K_J_per_g_K": 0.217, "mean_on_site_force_constant_N_per_m": {"Ag": 54, "Zn": 81, "In": 115, "Te": 113}, "rms_displacement_along_one_axis_at_298_K_Å": {"Ag": 0.176, "Zn": 0.142, "In": 0.133, "Te": 0.129}, "rms_displacement_along_one_axis_at_0_K_Å": {"Ag": 0.053, "Zn": 0.052, "In": 0.044, "Te": 0.042}, "rms_displacement_by_axis_at_298_K_Å": {"Ag": {"a": 0.174, "b": 0.18, "c": 0.177}, "Zn": {"a": 0.135, "b": 0.144, "c": 0.145}, "In": {"a": 0.131, "b": 0.134, "c": 0.137}, "Te": {"a": 0.125, "b": 0.134, "c": 0.129}}}, "structure": {"cell": {"a": 14.823, "b": 4.45, "c": 6.367, "beta": 115.52}, "sites": [["Ag", "2a", 0, 0, 0], ["Zn", "2a", 0.3389, 0, 0.3382], ["In", "2a", 0.6688, 0, 0.6552], ["Te", "2a", 0.1746, 0, 0.9364], ["Te", "2a", 0.4945, 0, 0.2489], ["Te", "2a", 0.8377, 0, 0.5656]], "relaxed_in": "r²SCAN+rVV10", "starting_structure": "a calculated one, made by putting other elements into a structure from the Materials Project or the Crystallography Open Database and relaxing it with the learned potential PET-OMat"}, "ground_state": {"method": "r²SCAN+rVV10", "program": "dft", "energy_above_hull_meV_per_atom": 14, "magnetic_order": "none"}, "notes_on_the_results": {"notes": ["For the interpolation, each force constant, apart from the dipoles' part, which is summed by Ewald's method, is shared among its pair's periodic images, with weights that fall as the seventh power of their distance, and the shares are then adjusted to meet Born and Huang's conditions of rotational invariance and zero stress. That leaves the modes at the superlattice's own wavevectors as they were calculated.", "The zone's boundary is listed only where a wave doubles the cell. The softest mode there has 54% of its kinetic energy on Ag and 46% on Te, and moves the atoms mostly along b. Ag moves furthest.", "The spectrum has no gap wider than 6 cm⁻¹.", "The dispersion's lines are in the reciprocal axes of the conventional cell, and run from Γ up to the wave that doubles the primitive cell. A point with * is interpolated, which is least sure for the lowest branches, and can make a real mode imaginary, or an imaginary one real. At ζ = 0 the longitudinal modes have their shift for that direction. On a superlattice under 10 Å across, a low mode with * can be off by half or more, as one was in our test of HfVGe."]}, "run_times": {"this_property": ["r²SCAN+rVV10 single point, 97 runs: from 14 s (6 atoms, 384 k-points) to 53 s (12 atoms, 192 k-points) on 16 vCPUs (AMD EPYC), summing to 51 min.", "r²SCAN DFPT permittivity and Born charges with their ground state (6 atoms, 192 k-points, further k-points of its own for the field's response): 6 s on one H100 GPU.", "phonopy, phonon spectrum and thermal properties from given force constants (6 atoms): 3 s on 4 vCPUs (Intel Xeon).", "phonopy, phonon spectrum and thermal properties from given force constants (6 atoms): 8 s on 1 vCPU (Intel Xeon).", "phonopy, phonon density of states from given force constants (6 atoms): 3 s on 1 vCPU (Intel Xeon).", "phonopy, phonon dispersion from given force constants (6 atoms): 1 s on 1 vCPU (Intel Xeon).", "Together these used 14 vCPU-hours and 6 s of an H100."]}}